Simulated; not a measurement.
{"formula": "CaH2", "space_group": "Pnma", "property": "point defect", "of": {"defect": "Li on Ca's site"}, "method": {"name": "HSE06 supercell at one k-point, with the atoms held where r²SCAN left them after a search in PBEsol, and corrected for its size", "program": "VASP 6.6.1, with our DFT code for the band gap and the permittivities, and pydefect 0.10.1 for the correction"}, "notes": ["Charges from +1 to −1 were calculated, in a supercell of 72 atoms whose images lie 9.6 Å apart. There, at one mean-value k-point, away from Γ, VASP relaxed ten defect structures with PBEsol, and then, with r²SCAN, the best at each charge that the defect held. A relaxation stops, often at its first step in the second functional, once it is predicted to gain under 4 meV more in the first or 8 meV in the second, and that gain is counted. One that runs out of steps may have up to 50 meV left. The size correction (after Kumagai and Oba) uses a static permittivity of 10.5 to 11.1 by axis.", "This Li has no valence electron left to give once the defect's charge is −1, so at +1 the further holes are on the host's atoms. Only the nearest neighbours are listed, so longer bonds may be left out.", "The remaining notes are on the crystal's structure and ground state.", "The gap in r²SCAN is typically 20 to 30% too narrow, by our tests."], "caution": "Some of these results are doubtful; see the notes after them.", "structure": {"cell": {"a": 5.888, "b": 3.555, "c": 6.759}, "sites": [["Ca", "4c", 0.2392, 0.25, 0.1111], ["H", "4c", 0.3557, 0.25, 0.4278], ["H", "4c", 0.4737, 0.25, 0.8238]], "relaxed_in": "r²SCAN", "starting_structure": "a measured one from the Crystallography Open Database"}, "values": {"host_band_gap_eV": 4.05, "stable_charges": [1, -1], "transition_levels": [{"charges": "+1/-1", "above_valence_band_eV": 1.69, "below_conduction_band_eV": 2.36}]}, "ground_state": {"method": "r²SCAN", "program": "our DFT code", "energy_above_hull_meV_per_atom": 0, "magnetic_order": "none"}, "notes_on_the_results": {"notes": ["VASP then ran HSE06 on four of the defect's structures and on the perfect cell, with the atoms held. Those are the states that were stable in r²SCAN or might become so, and the hybrid hasn't tested any other charge. The valence-band top is the perfect cell's highest level, moved by r²SCAN's step from its k-point to the true top, and the gap of 4.1 eV is HSE06's by our DFT code.", "As the Fermi level rises through the gap, the defect's charge goes from +1 to −1. (+1/−1) lies 1.69 eV above the valence-band top and 2.36 eV below the conduction-band bottom. It takes more than one electron at once (negative U), and there the charge 0 lies 0.71 eV higher.", "Counting from the valence-band top, the study from r²SCAN's energies, in the same gap, has (+1/−1) at 1.60 eV.", "At a charge of −1, it has 4 H at 1.96 to 2.30 Å, where Ca had 9 H at 2.24 to 2.61 Å (of which 5 H are now 2.49 to 2.98 Å away), and lies 0.4 Å off the site. At a charge of +1, it has 7 H at 1.93 to 2.65 Å, where Ca had 9 H at 2.24 to 2.61 Å (of which 2 H are now 2.84 to 3.44 Å away), and lies 0.7 Å off the site, and one H atom has moved 1.5 Å towards the defect's site, and two H have formed a bond of 0.78 Å.", "At a charge of +1, HSE06 leaves a force of 0.8 eV/Å, net of any in the perfect cell, on an atom, so that state might gain up to some tenths of an eV by relaxing.", "HSE06 often makes so wide a gap too narrow, by a few tenths of an eV or, in the widest, by over 2 eV, so levels may lie further from one edge or both than is given, and one just inside the true gap may be missed.", "The remaining notes are on the crystal's structure and ground state.", "Only estimates put some other structures of this formula higher, so one may still be lower. They rest partly on a stored DFT result in VASP's r²SCAN, shifted by a fit to the scale of our DFT code's r²SCAN, and partly on a structure that a learned potential relaxed, and DFT didn't."], "on_the_method": {"known_error": "Only two deep acceptors' levels were checked, which were 0.06 and 0.13 eV deeper than measured."}}, "run_times": {"this_property": ["Our DFT code, r²SCAN single point (12 atoms, 60 k-points): 5 s on 4 vCPUs (AMD EPYC).", "Our DFT code, HSE06 single point with band energies (12 atoms, 54 k-points, bands at 5 k-points): 27 s on 16 vCPUs (AMD EPYC).", "Our DFT code, r²SCAN single point with band energies (12 atoms, 160 k-points, bands at 4 k-points): 8 s on 4 vCPUs (AMD EPYC).", "Our DFT code, r²SCAN DFPT Γ-point phonons, permittivity and Born charges with their ground state (12 atoms, 60 k-points, further k-points of its own for the field's response): 12 s on 16 vCPUs (AMD EPYC).", "pydefect, finite-size charge corrections, 39 runs: 2 to 4 s each on 4 vCPUs (AMD EPYC), summing to 1.7 min.", "Its runs, timed or not, include those on the perfect crystal, and the semilocal search for the defect's structures."]}}